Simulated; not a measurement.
{"material": "amorphous SiO₂/largely crystalline HfO₂ with an oxide layer of 50% Pa and 50% Ta, at 3.6×10¹⁴ cations/cm²", "family": "thinner and thicker dipole layers between amorphous silica and largely crystalline hafnia", "design": {"dopant": "Ta", "codopant": "Pa", "share": 50, "cations": 4}, "added_cations_1e14_per_cm2": {"Pa": 1.81, "Ta": 1.81}, "method": "Learned potentials made this structure. NEP89 quenched the two films, and PET-MAD relaxed them, and then, with every mass set to 25 u, melted the middle of the stack at 5000 K, held it at 3200 K for 4.5 ps, cooled it to 1400 K in 9 ps and then to 100 K, and relaxed it. r²SCAN at 500 eV (PAW, Γ point, dipole correction) then relaxed it for up to 12 steps, towards 0.12 eV/Å. Atoms tagged 0 stayed where the potentials put them, and those tagged 2 moved as one body. The undoped stacks' and crystalline oxides' values were calculated beforehand in the DFT code, with the same PAW files. A threshold shift is the vacuum step of a blank, which is the same stack with a layer of HfO₂, less this stack's. The blank's layer has as many cations as this one. What HSE06 adds to the blank is taken from a blank with eight. No cell was tested for whether bonds still join the silica to the hafnia.", "check_against_measurements": "At this dose the method failed its check. With La, Al and Y, mean shifts from the blank were 0.165 V off, where predicting no shift gives 0.166, though the three came out in the measured order. From the stack with no layer, which wasn't the check's zero, they were 0.05 V off. The measured values were interpolated or scaled from other doses, and the other elements and quantities are unchecked at this one. No measured shift was compared for Pa. Measured with Ta alone, in other stacks: about +0.1 V from a cap of unknown dose (Sato et al., VLSI Symposium 2008).", "limits": "There is no silicon channel, gate metal or fixed charge, and the layer was put at the interface by hand. The potentials have no explicit long-range electrostatics. PET-MAD's energies favour large dipoles more than r²SCAN's do, so it probably exaggerates differences between layers. The slab's free faces can set its gap. The melt's height is fixed by an assumed volume for each oxide, which the added thickness mostly repeats.", "note": "This is one small glass. Its step scatters from glass to glass by 0.6 to 1.2 V, depending on the layer, so only the mean of many is a prediction. A state's shares are as the DFT code divides it among the atoms, and another division would give other shares.", "zero_of_the_shifts": "The blank only adds HfO₂ to HfO₂, which should shift nothing, yet its vacuum step lies 0.21 ± 0.05 V from that of the stack with no layer, for an unknown cause. So the zero of these shifts is unsure by about that much, and those from the blank were mostly more negative than the measured ones.", "threshold_shift_of_all_cells_V": {"mean": -0.216, "standard_error": 0.064, "cells": 125, "mean_from_the_stack_with_no_layer": -0.003}, "r2SCAN": {"vacuum_step_hafnia_less_silica_eV": -2.053, "slab_gap_eV": 3.214, "highest_filled_state_shares": {"O": 0.95, "Si": 0.02, "Hf": 0.01, "Pa": 0.01, "Ta": 0.01}, "lowest_empty_state_shares": {"O": 0.09, "Si": 0.0, "Hf": 0.01, "Pa": 0.9, "Ta": 0.0}, "threshold_shift_V": 1.066, "largest_force_left_eV_per_angstrom": 0.066, "dopants": {"Pa": {"effective_coordination_number": 4.71, "oxygen_bond_angstrom": 2.129, "share_of_its_oxygens_on_Si": 0.36, "share_of_its_oxygens_on_Hf": 0.64}, "Ta": {"effective_coordination_number": 4.8, "oxygen_bond_angstrom": 1.914, "share_of_its_oxygens_on_Si": 0.56, "share_of_its_oxygens_on_Hf": 0.22}}, "Si_O_Si_bridges": 42, "oxygens_on_one_Si": 12, "O_O_bonds": 0}, "structure_from_the_learned_potentials": {"cell_angstrom": [10.5, 10.5, 28.0], "elements": "O O Si O O O O O O Si Si O Si Si Si O O O Si O O O Si O O O Si Si O O Si O O O Si O Si O O Si O O O O O Si O Si O Si Si O O Si Si Si O O O O O Si O O O O Si Si O O O O Hf Hf O Hf O O Hf O Hf O O Hf Hf O Hf O Hf O O O O O O Hf O O O O O Hf O Hf O O Hf Hf O O Hf O O O O O O O O O Hf O O O O Hf O O Hf Hf Hf O O Hf O Hf Hf O O O O O Hf O O O O O Pa Ta Ta O O O O O Pa O", "tags": "10000100011111010100010000011110100100011101110110011100100100010010101011121212111122212122221111112211112121212221212212112212111122222222112211111111111111", "positions_angstrom": [[5.219, 4.685, 10.198], [2.27, 1.735, 8.456], [4.449, 5.534, 6.258], [8.019, 7.15, 5.266], [8.524, 3.012, 6.49], [0.192, 4.988, 10.594], [5.318, 6.712, 5.518], [0.569, 9.319, 8.706], [6.514, 10.289, 7.756], [2.872, 0.761, 9.641], [6.27, 0.568, 13.538], [5.977, 8.703, 9.969], [1.306, 3.068, 14.523], [4.778, 1.997, 11.592], [6.81, 8.898, 8.574], [8.432, 6.066, 13.529], [5.598, 1.404, 5.893], [8.343, 9.035, 9.178], [6.651, 0.181, 6.158], [6.735, 7.722, 7.464], [9.37, 0.597, 7.91], [8.699, 3.587, 13.994], [8.494, 4.187, 7.603], [1.124, 5.967, 8.382], [9.398, 8.479, 6.957], [2.342, 7.92, 7.235], [1.857, 1.486, 6.868], [9.785, 3.681, 10.275], [4.279, 1.139, 10.318], [4.872, 1.327, 13.075], [2.855, 7.332, 12.005], [7.057, 4.287, 8.303], [4.706, 0.359, 17.121], [2.818, 5.676, 6.164], [5.484, 4.293, 8.648], [3.783, 3.258, 11.868], [4.62, 2.615, 6.391], [8.17, 0.663, 5.721], [8.886, 5.684, 7.187], [5.705, 8.551, 11.589], [5.998, 4.126, 13.28], [4.096, 8.338, 11.714], [1.88, 10.378, 6.636], [6.177, 9.762, 12.571], [10.346, 2.308, 10.942], [1.456, 5.724, 9.924], [4.791, 5.529, 7.854], [3.86, 4.664, 11.09], [0.741, 4.616, 14.358], [1.972, 9.331, 7.87], [1.638, 6.504, 6.915], [8.417, 3.998, 11.082], [6.249, 2.463, 11.162], [0.789, 1.386, 11.924], [9.27, 1.555, 6.586], [6.573, 7.714, 5.844], [1.902, 7.083, 10.682], [0.367, 1.914, 6.309], [4.869, 4.063, 5.659], [6.539, 7.329, 12.282], [4.868, 2.918, 7.992], [9.285, 6.987, 6.304], [3.149, 9.836, 8.862], [3.611, 5.84, 12.205], [9.59, 3.572, 8.631], [6.321, 9.27, 5.371], [7.558, 7.459, 13.571], [9.541, 9.507, 8.213], [1.876, 0.748, 10.903], [3.066, 2.214, 6.071], [2.683, 4.684, 9.992], [0.346, 6.641, 5.913], [5.085, 4.051, 18.602], [9.996, 1.326, 16.96], [10.124, 0.3, 18.969], [3.156, 0.554, 21.197], [9.036, 5.168, 16.718], [8.405, 9.646, 20.718], [4.724, 9.545, 18.643], [6.654, 7.241, 22.731], [10.306, 6.895, 17.353], [10.119, 7.027, 15.302], [8.287, 2.584, 16.912], [6.653, 1.318, 17.016], [10.155, 5.802, 21.208], [3.151, 4.428, 22.682], [8.408, 3.137, 22.304], [10.316, 8.319, 18.821], [4.906, 8.389, 22.302], [8.305, 0.086, 17.086], [1.406, 6.918, 20.916], [4.904, 1.672, 20.911], [4.906, 6.92, 20.913], [3.153, 9.678, 22.665], [6.671, 2.816, 18.775], [8.55, 9.406, 18.646], [4.768, 5.442, 17.223], [1.548, 0.655, 17.162], [10.265, 10.142, 15.6], [3.093, 8.316, 18.862], [10.154, 7.24, 22.731], [3.155, 5.801, 21.208], [3.153, 0.354, 19.108], [1.374, 4.283, 18.678], [6.623, 10.422, 18.964], [6.621, 5.039, 15.646], [6.654, 5.804, 21.205], [3.242, 1.719, 17.024], [10.159, 1.987, 22.725], [0.241, 2.418, 15.518], [8.405, 8.392, 22.303], [6.802, 5.417, 18.814], [8.41, 4.396, 20.725], [1.409, 1.672, 20.906], [1.401, 9.643, 20.718], [8.222, 7.678, 17.615], [6.658, 9.684, 22.674], [5.144, 7.958, 17.436], [4.911, 9.644, 20.719], [10.16, 4.43, 22.682], [1.462, 9.558, 18.526], [3.155, 1.984, 22.731], [1.525, 8.142, 16.951], [5.085, 2.878, 16.716], [4.901, 4.394, 20.726], [4.905, 3.137, 22.306], [1.45, 5.576, 17.171], [6.656, 4.43, 22.676], [3.16, 6.824, 17.395], [6.614, 6.715, 16.819], [8.448, 3.993, 18.425], [3.112, 5.603, 19.123], [8.404, 6.92, 20.914], [10.157, 0.552, 21.198], [6.655, 1.99, 22.727], [1.406, 8.387, 22.302], [6.655, 0.555, 21.199], [3.158, 7.238, 22.734], [10.155, 9.682, 22.673], [8.407, 1.671, 20.911], [3.59, 6.224, 15.29], [10.35, 2.981, 18.378], [1.408, 3.136, 22.304], [1.406, 4.392, 20.723], [7.586, 1.42, 13.066], [6.814, 7.57, 15.012], [2.774, 2.958, 15.317], [6.364, 0.618, 15.14], [4.717, 4.597, 15.004], [9.438, 5.094, 14.794], [7.442, 3.224, 12.509], [8.675, 8.618, 13.382], [0.167, 0.126, 12.709], [3.085, 3.091, 18.442], [10.116, 5.514, 19.062], [1.407, 2.377, 13.068], [0.155, 8.943, 14.09], [1.878, 7.883, 13.156]]}, "structure_after_r2SCAN": {"cell_angstrom": [10.5, 10.5, 28.0], "elements": "O O Si O O O O O O Si Si O Si Si Si O O O Si O O O Si O O O Si Si O O Si O O O Si O Si O O Si O O O O O Si O Si O Si Si O O Si Si Si O O O O O Si O O O O Si Si O O O O Hf Hf O Hf O O Hf O Hf O O Hf Hf O Hf O Hf O O O O O O Hf O O O O O Hf O Hf O O Hf Hf O O Hf O O O O O O O O O Hf O O O O Hf O O Hf Hf Hf O O Hf O Hf Hf O O O O O Hf O O O O O Pa Ta Ta O O O O O Pa O", "tags": "10000100011111010100010000011110100100011101110110011100100100010010101011121212111122212122221111112211112121212221212212112212111122222222112211111111111111", "positions_angstrom": [[5.252, 4.666, 10.203], [2.27, 1.735, 8.456], [4.449, 5.534, 6.258], [8.019, 7.15, 5.266], [8.524, 3.012, 6.49], [0.277, 4.881, 10.615], [5.318, 6.712, 5.518], [0.569, 9.319, 8.706], [6.514, 10.289, 7.756], [2.847, 0.74, 9.612], [6.41, 0.427, 13.334], [5.926, 8.637, 9.896], [1.377, 2.931, 14.336], [4.831, 1.946, 11.521], [6.81, 8.898, 8.574], [8.483, 5.811, 13.228], [5.598, 1.404, 5.893], [8.338, 9.042, 9.185], [6.651, 0.181, 6.158], [6.735, 7.722, 7.464], [9.37, 0.597, 7.91], [8.797, 3.333, 13.788], [8.494, 4.187, 7.603], [1.124, 5.967, 8.382], [9.398, 8.479, 6.957], [2.342, 7.92, 7.235], [1.857, 1.486, 6.868], [9.804, 3.646, 10.24], [4.232, 1.102, 10.308], [5.006, 1.237, 12.976], [2.898, 7.232, 11.964], [7.057, 4.287, 8.303], [4.82, 0.09, 16.801], [2.818, 5.676, 6.164], [5.484, 4.293, 8.648], [3.842, 3.201, 11.872], [4.62, 2.615, 6.391], [8.17, 0.663, 5.721], [8.886, 5.684, 7.187], [5.708, 8.411, 11.49], [6.106, 3.998, 13.079], [4.107, 8.252, 11.67], [1.88, 10.378, 6.636], [6.232, 9.591, 12.456], [10.228, 2.231, 10.93], [1.497, 5.645, 9.894], [4.791, 5.529, 7.854], [3.886, 4.593, 11.06], [0.814, 4.461, 14.07], [1.972, 9.331, 7.87], [1.638, 6.504, 6.915], [8.405, 4.041, 10.94], [6.272, 2.38, 10.973], [0.701, 1.245, 11.812], [9.27, 1.555, 6.586], [6.573, 7.714, 5.844], [1.925, 7.001, 10.665], [0.367, 1.914, 6.309], [4.869, 4.063, 5.659], [6.527, 7.132, 12.078], [4.868, 2.918, 7.992], [9.285, 6.987, 6.304], [3.149, 9.836, 8.862], [3.629, 5.752, 12.17], [9.59, 3.572, 8.631], [6.321, 9.27, 5.371], [7.601, 7.194, 13.313], [9.541, 9.507, 8.213], [1.782, 0.64, 10.796], [3.066, 2.214, 6.071], [2.728, 4.604, 9.942], [0.346, 6.641, 5.913], [5.165, 3.773, 18.311], [10.098, 1.08, 16.708], [10.239, 0.024, 18.655], [3.268, 0.252, 20.869], [9.142, 4.913, 16.455], [8.518, 9.344, 20.39], [4.832, 9.268, 18.315], [6.767, 6.939, 22.404], [10.412, 6.63, 17.066], [10.11, 6.829, 15.036], [8.393, 2.328, 16.659], [6.773, 1.064, 16.797], [10.268, 5.5, 20.88], [3.264, 4.126, 22.354], [8.521, 2.835, 21.977], [10.428, 8.059, 18.508], [5.019, 8.087, 21.974], [8.409, -0.17, 16.806], [1.519, 6.616, 20.588], [5.017, 1.37, 20.583], [5.018, 6.618, 20.586], [3.266, 9.376, 22.337], [6.754, 2.548, 18.495], [8.657, 9.13, 18.335], [4.864, 5.165, 16.938], [1.664, 0.428, 16.877], [10.398, 9.952, 15.388], [3.194, 8.053, 18.527], [10.266, 6.938, 22.403], [3.268, 5.499, 20.88], [3.272, 0.079, 18.78], [1.479, 4.005, 18.357], [6.728, 10.159, 18.66], [6.741, 4.772, 15.415], [6.767, 5.502, 20.877], [3.356, 1.446, 16.73], [10.272, 1.685, 22.397], [0.34, 2.338, 15.384], [8.518, 8.09, 21.975], [6.893, 5.147, 18.524], [8.523, 4.094, 20.397], [1.522, 1.37, 20.578], [1.514, 9.341, 20.39], [8.317, 7.4, 17.356], [6.77, 9.382, 22.346], [5.248, 7.678, 17.141], [5.023, 9.342, 20.391], [10.273, 4.128, 22.354], [1.57, 9.286, 18.192], [3.268, 1.682, 22.404], [1.614, 7.876, 16.63], [5.177, 2.629, 16.417], [5.014, 4.092, 20.398], [5.017, 2.835, 21.978], [1.546, 5.305, 16.851], [6.768, 4.128, 22.348], [3.257, 6.561, 17.064], [6.723, 6.437, 16.566], [8.558, 3.729, 18.145], [3.216, 5.317, 18.798], [8.517, 6.619, 20.586], [10.27, 0.25, 20.87], [6.768, 1.688, 22.4], [1.518, 8.085, 21.975], [6.768, 0.253, 20.872], [3.27, 6.936, 22.406], [10.267, 9.38, 22.345], [8.519, 1.37, 20.584], [3.737, 5.991, 15.037], [10.435, 2.718, 18.153], [1.521, 2.834, 21.976], [1.518, 4.09, 20.395], [7.686, 1.253, 12.762], [6.916, 7.313, 14.772], [2.859, 2.8, 15.084], [6.57, 0.429, 14.917], [4.82, 4.308, 14.794], [9.496, 4.878, 14.532], [7.518, 3.095, 12.292], [8.706, 8.36, 13.088], [0.067, -0.036, 12.548], [3.186, 2.811, 18.146], [10.24, 5.253, 18.755], [1.442, 2.157, 12.932], [0.12, 8.746, 13.842], [1.949, 7.794, 13.129]]}, "run_times": ["melt and quench of 2 cells with the learned potential PET-MAD, 64 runs (158 atoms): 1,996 to 6,061 s each on 4 vCPUs (AMD EPYC, Intel Xeon).", "r²SCAN relaxation, 128 runs (158 atoms): 222 to 3,724 s each on 16 vCPUs (AMD EPYC, Intel Xeon).", "HSE06 single point, 4 runs (158 atoms): 370 to 707 s each on 16 vCPUs (AMD EPYC, Intel Xeon)."]}